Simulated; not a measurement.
{"formula": "CdNpMoO6", "space_group": "P4_2nm", "property": "refractive index and optical absorption", "method": {"name": "r²SCAN by independent particles, moved to HSE06's gap, without excitons, local fields, phonons or spin–orbit coupling", "program": "dft", "known_error": "We have no test on magnets, and in our tests on 54 other crystals with direct gaps over 1.2 eV, it missed the refractive index measured below the gap by 3% on average."}, "notes": ["Spin–orbit coupling, which is left out, splits a partly filled f shell, and may change the gap and this spectrum markedly.", "The onsets share the error of HSE06's gap. We have no test on such magnets, and in our tests on four magnetic dioxides of actinides HSE06 missed the measured gap by 0.3 eV on average.", "The remaining notes are on the crystal's structure and ground state.", "A partly filled 5f shell has several states in r²SCAN, and a calculation can end in one that is up to 0.1 eV per atom above the lowest, with another gap and another ranking of the magnetic orders.", "The ground state's moments on neptunium are the spins alone, without the orbital moments that spin–orbit coupling brings. The real moments on neptunium, and their order, may be quite different, or they may vanish.", "r²SCAN puts the filled 5f levels of neptunium too high and the empty ones too low, so the real gap may be much wider than r²SCAN's, as it was by 1.5 to 2 eV in our tests of three dioxides.", "With spin–orbit coupling a gap in r²SCAN is usually too narrow, so it needn't be nearer the real one than the gap without.", "r²SCAN can choose the wrong magnetic order, or give one to a crystal that really has none."], "caution": "Some of these results are doubtful; see the notes after them.", "values": {"refractive_index_at_long_wavelengths": 2.49, "electronic_permittivity": 6.21, "refractive_index_at_589_nm": 3.13, "refractive_index_at_589_nm_by_polarisation": {"across c": 3.15, "along c": 3.09}, "birefringence_at_long_wavelengths": 0.057, "birefringence_at_589_nm": 0.163, "abbe_number": null, "onset_of_direct_absorption_at_1_per_μm_eV": 2.09, "onset_above_band_gap_eV": 0.02, "onset_of_direct_absorption_at_10_per_μm_eV": 2.22, "direct_absorption_at_589_nm_per_μm": 2.1, "efficiency_of_an_ideal_solar_cell_0.5_μm_thick_by_direct_absorption_percent": 20.5}, "structure": {"cell": {"a": 4.946, "c": 9.904}, "sites": [["Cd", "2a", 0, 0, 0], ["Np", "2a", 0, 0, 0.3298], ["Mo", "2a", 0, 0, 0.6637], ["O", "4c", 0.1806, 0.1806, 0.5205], ["O", "4c", 0.1895, 0.1895, 0.8091], ["O", "4c", 0.2255, 0.2255, 0.1715]], "relaxed_in": "r²SCAN", "starting_structure": "a calculated one from the Alexandria database"}, "ground_state": {"method": "r²SCAN", "program": "dft", "energy_above_hull_meV_per_atom": 137, "magnetic_order": "antiferromagnetic", "kind_of_order_is_decided_in_this_method": false}, "notes_on_the_results": {"notes": ["Every transition is moved up by 1.40 eV, which makes the least direct gap 2.08 eV, as in HSE06. That is also its band gap, to within 0.02 eV.", "The transition across r²SCAN's least direct gap is forbidden or nearly so: its Kane energy 2|p|²/m is under 0.01 eV. The first transition at that point whose mean Kane energy is 1 eV or more lies 2.89 eV higher.", "The polarisations' onsets lie close together: their spread, from where one reaches 1 per μm to where all do, is 0.02 eV.", "Up to 9 eV, the mean ε₂, smoothed by 0.1 eV, has peaks of 5.6 at 2.9 eV and 8.5 at 5.3 eV.", "Light of 589 nm lies above the direct gap, so the index there is the real part of a complex one, which we haven't tested and which can change fast with the wavelength. The mean index rises by 0.2391 from 656 to 486 nm, for an Abbe number of 8.9, which doesn't count, since the crystal absorbs at or near those wavelengths.", "Sunlight (AM1.5G) offers 13.1 mA/cm² above the band gap of 2.07 eV, of which a film 500 nm thick on a mirror, with no reflection at its front, absorbs 12.6. With only the radiative loss of a perfect absorber with that gap, a film's efficiency would be 20.5%. That is as uncertain as the absorption near the edge.", "The shift exceeds the gap that it corrects, so the strength of the absorption near the edge is uncertain. Where that absorption is strong, the index is uncertain too, even at long wavelengths. In a magnet one shift for all transitions is crude, and those within an ion's own shell, which colour many such crystals, are missing. With Np, spin–orbit coupling could lower the edge by anything from almost nothing to about 1.2 eV, and no value from this spectrum is corrected for that. If p, d or f levels of Np form a band edge, spin–orbit coupling mixes them, which can brighten a weak or forbidden transition, though not one that parity forbids. r²SCAN misplaces the f levels of Np, so the transitions from or to them are unreliable.", "The order of its spins splits polarisations that the given structure makes alike, so the spread of the onsets is unsure, and the birefringence may owe something to that order.", "The remaining notes are on the crystal's structure and ground state.", "The ground state's band edges weren't searched for again with spin–orbit coupling, so its gap with that may be too wide.", "Its orders lie further apart than couplings of spins could put them, mostly by their fillings of the 5f orbitals, so the order is in doubt."]}, "run_times": {"this_property": ["HSE06 single point with band energies, 2 runs (36 atoms, 20 k-points, bands at 11 k-points, spin-polarised): 19 to 28 min each on 32 vCPUs (Intel Xeon).", "PBEsol+U single point, 2 runs (36 atoms, 6 k-points, spin-polarised): 62 s to 17 min each on 4 vCPUs (Intel Xeon).", "PBEsol+U search for the lowest filling of the orbitals (36 atoms, 6 k-points, spin-polarised, light settings): 13 min on 4 vCPUs (Intel Xeon).", "r²SCAN single point with independent-particle optics, 2 runs (36 atoms, 90 k-points, spin-polarised): 13 min (1 k-point for the optics, 114 empty bands) and 1.7 h (173 empty bands, k·p interpolation between the k-points) on 16 vCPUs (Intel Xeon).", "Together these used 58 vCPU-hours."]}}